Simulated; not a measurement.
{"formula": "CaRh2Zn2B", "space_group": "P4/mmm", "property": "optical response and colour of a metal", "method": {"name": "r²SCAN", "program": "dft", "known_error": "In our tests on 21 metals, its reflectance near 633 nm missed the measured one by 4 percentage points in the median, but by 19 to 28 in copper, TiN and AuAl₂, and in an earlier test by 38 in VN."}, "notes": ["The spectrum is that of independent particles, without local fields or spin–orbit coupling. The free electrons' damping isn't calculated, but taken as 0.1 eV. The transitions between bands are smeared by 0.1 eV, and their lifetimes, which would smooth peaks and dips, are left out.", "A reflectance is a flat surface's at normal incidence, and the colour is that of its mirror reflection in daylight. They and ε are means over polarisations. The film is free-standing and has that mean ε, and the sunlight is AM1.5G. The sphere is far smaller than the wavelength, and a value for a range is a mean over photon energy. The dip is the lowest clear local minimum from 390 to 750 nm, and its place is only rough.", "The lowest plasmon is taken as the first energy at which ε₁ rises through zero with an ε₂ under 2, or under 5 if that zero is sharp. The strongest peak of energy loss can lie far higher. Over 8 eV ε₁ often grazes zero, so the plasmon can be many eV wide, and another zero could have counted. Its energy hasn't been tested against measurement."], "values": {"unscreened_plasma_energy_of_free_electrons_eV": 4.12, "least_unscreened_plasma_energy_over_polarisations_eV": 4.03, "polarisation_of_plasmon_and_onset": "none, as they are those of the mean ε", "lowest_plasmon_eV": 14.17, "interband_onset_eV": null, "reflectance_percent": {"450 nm": 40, "550 nm": 43, "633 nm": 46, "650 nm": 48}, "permittivity_at_633_nm": {"ε1": -0.29, "ε2": 14}, "dip_in_reflectance": {"wavelength_nm": 470, "reflectance_percent": 40}, "interband_ε2": {"0.5 eV": 18, "0.75 eV": 14, "1 eV": 21, "1.25 eV": 23, "1.5 eV": 21, "2 eV": 13, "3 eV": 12, "5 eV": 4.4}, "plasmonic_quality_−ε1/ε2_at_633_nm": 0.02, "colour_CIELAB": {"L*": 72, "a*": 1, "b*": 3, "C*": 3}, "sunlight_absorbed_by_an_opaque_piece_percent": 49, "daylight_through_a_10_nm_film_percent": 36, "width_of_hyperbolic_range_eV": 0.0, "absorption_of_a_small_sphere_in_water_um2_per_um3": {"400 to 700 nm": 18, "700 to 1350 nm": 6.6}, "mean_interband_ε2_from_800_to_2500_nm": 20}, "structure": {"cell": {"a": 4.112, "c": 5.589}, "sites": [["Ca", "1a", 0, 0, 0], ["Rh", "2e", 0, 0.5, 0.5], ["Zn", "2h", 0.5, 0.5, 0.2217], ["B", "1b", 0, 0, 0.5]], "relaxed_in": "r²SCAN", "starting_structure": "a calculated one from the Alexandria database"}, "ground_state": {"method": "r²SCAN", "program": "dft", "energy_above_hull_meV_per_atom": 39, "magnetic_order": "none"}, "notes_on_the_results": {"notes": ["The free electrons' plasma energy is 4.12 eV (4.0 across c and 4.3 along c). The mean ε₁ first rises through zero at 0.82 eV, but with an ε₂ of 19 that is too damped to count as a plasmon. The lowest zero that is sharp, or has little loss, is the plasmon at 14.17 eV.", "Up to 8 eV, the mean ε₂ of the transitions between bands has local peaks of 24 at 1.3 eV and 6.7 at 6.0 eV. It is already over 1 at 0.3 eV, the lowest energy that is looked at, so no onset is given. A clear window, in which it stays under 1 just above the plasmon, is looked for only where the plasmon lies under 5 eV.", "At 633 nm, by axis, ε is −0.55 + 18i across c and 0.25 + 6.5i along c. Depending on the polarisation, it reflects 52% across c and 34% along c, a contrast of 18 points.", "Between 0.5 and 5 eV, a small sphere of it in water absorbs with its most prominent peak at 4.69 eV, where its cross-section for each volume is 66 μm² per μm³ and ε is −0.81 + 6.0i for the polarisation that absorbs most. The sphere's plasmon needs ε₁ near −3.5 and a small ε₂.", "From 0.79 eV to 1.88 eV, ε₁ is negative for one polarisation and positive for another, and that is the widest of several such stretches. But to count as hyperbolic it has to be larger in size than ε₂ in both, and no such range is 0.05 eV wide. Within that stretch it comes nearest at 1.33 eV, where ε is 8.6 + 26i across c and −7.3 + 22i along c."]}, "run_times": {"this_property": ["r²SCAN single point with independent-particle optics (6 atoms, 640 k-points, 320-point k-mesh for the optics, 82 bands, k·p interpolation between the k-points): 53 s on 4 vCPUs (Intel Xeon)."]}}